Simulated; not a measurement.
{"material": "amorphous Ti₆₁Y₂₃Mg₁₆ oxide", "family": "amorphous high-κ oxides", "design": {"base": "Ti", "second": "Y", "second_percent": 23, "third": "Mg", "third_percent": 16, "fourth": null, "fourth_percent": 0, "nitrogen": 0}, "nominal_atomic_percent": {"Mg": 5.87, "O": 63.3, "Ti": 22.39, "Y": 8.44}, "method": "One cell of this glass, which learned potentials quenched from the melt and DFT then relaxed. One cell's values scatter about the glass's. Springs kept the hot anions from pairing. So fast a quench leaves more disorder than a real glass has, and the composition may really crystallise or unmix. VASP then calculated the cells in r²SCAN+rVV10 at one k-point, without spin. A cell counts as relaxed if no force is over 0.15 eV/Å. A learned potential proposes how the ions follow a strain or a field, and directions in which it slides are pinned. That can leave one cell's modulus a fifth too high. The moduli are Voigt's averages, an upper bound. Neighbours are counted within 1.32 times the cation's usual distance to its three nearest anions, and their means are over the cations. The mean bond length averages each kind of bond's median. The formation energy is from the elements' crystals and molecules, whose runs had their own cutoff and k-meshes, with no correction. The electrons' responses are plain r²SCAN's. The spectrum is of independent electrons on a finer mesh, with the empty bands raised by HSE06's shift. Tauc's line is fitted where α is 30,000 to 200,000 per cm, and no gap is given where it ends well below the cells' lowest transitions. The index is at 633 nm, from ε∞ in a finite field, with that spectrum's dispersion.", "check_against_measurements": {"summary": "Against measurements on dense films and bulk glasses of oxides and oxynitrides, this method's mean error, and its root-mean-square error in a change, were: density 1% low and 5% (45 cases); Young's modulus 18% low and 21% (29 cases); index 1% high and 3% (34 cases); dielectric constant κ 3% low and 37% (76 cases); Tauc gap 13% low and 23% (31 cases, and 1 with no value). Over amorphous materials of all sorts, they were 1% high and 2% for 50 bond lengths, and 1% high and 13% for 53 coordination numbers. No formation energy or thermal conductivity was compared.", "properties": {"density": {"bar": "met", "least_change_taken_as_resolved": "12%"}, "Young's modulus": {"bar": "missed, with an error in a change of 21% (23% among films), against a bar of 11% and 64% for predicting no change", "least_change_taken_as_resolved": "26%"}, "refractive index": {"bar": "missed, with an error in a change of 4.1% among films, against a bar of 3.5% and 19% for predicting no change", "least_change_taken_as_resolved": "7%"}, "dielectric constant κ": {"bar": "missed, with an error in a change of 37% (45% among films), against a bar of 15% and 90% for predicting no change", "least_change_taken_as_resolved": "57%"}, "Tauc gap": {"bar": "missed, with an error in a change of 23%, against a bar of 9% and 39% for predicting no change", "least_change_taken_as_resolved": "26%"}, "mean bond length": {"bar": "missed, with an error in a change of 2.7% among films, against a bar of 2% and 22% for predicting no change", "least_change_taken_as_resolved": "4%"}, "mean coordination number": {"bar": "missed, with an error in a change of 13% (15% among films), against a bar of 10% and 69% for predicting no change", "least_change_taken_as_resolved": "17%"}}}, "atoms_in_the_cell": {"Mg": 5, "O": 64, "Ti": 22, "Y": 10}, "density_g_per_cm3": 4.158, "youngs_modulus_gpa": 99.097, "mean_coordination": 5.622, "mean_bond_length_angstrom": 2.056, "formation_energy_ev_per_atom": -3.454, "static_dielectric_constant": 20.887, "refractive_index": 2.14, "tauc_gap_ev": 4.475, "bulk_modulus_gpa": 89.596, "shear_modulus_gpa": 37.66, "electronic_dielectric_constant": 4.374, "hse06_gap_between_levels_at_gamma_ev": 4.342, "failures": [], "structure_from_the_learned_potential": {"cubic_cell_side_angstrom": 10.743, "positions_angstrom": {"Mg": [[10.108, 1.651, 1.497], [5.288, 9.593, 5.719], [7.391, 5.544, 8.397], [5.215, 0.091, 2.818], [2.757, 3.268, 7.434]], "O": [[3.076, 10.005, 2.034], [10.651, 3.568, 1.442], [0.793, 2.216, 3.471], [4.93, 6.216, 3.89], [4.462, 7.038, 7.536], [9.887, 0.024, 4.669], [1.272, 1.275, 1.033], [3.124, 4.901, 6.334], [3.186, 7.198, 2.152], [7.684, 4.163, 1.566], [2.126, 1.53, 8.299], [0.061, 5.957, 2.321], [4.857, 6.654, 10.425], [9.264, 7.602, 0.773], [0.196, 10.308, 9.444], [2.501, 4.17, 1.613], [4.838, 2.326, 7.649], [7.53, 5.76, 10.297], [2.068, 10.557, 4.26], [3.745, 1.919, 10.597], [8.795, 9.121, 6.56], [7.53, 5.529, 6.463], [8.817, 1.591, 3.063], [8.998, 0.71, 7.883], [6.551, 7.882, 5.256], [5.532, 9.672, 10.721], [0.305, 5.034, 10.001], [9.527, 6.768, 5.664], [8.752, 1.933, 0.096], [3.769, 10.685, 6.677], [5.54, 3.757, 10.56], [2.418, 6.976, 9.183], [0.499, 1.666, 6.226], [5.582, 0.625, 4.725], [7.801, 3.606, 8.539], [5.65, 3.417, 5.129], [8.318, 9.546, 9.811], [2.894, 4.398, 9.087], [0.061, 4.514, 4.63], [6.236, 10.083, 7.502], [3.529, 8.502, 5.238], [7.129, 10.048, 2.581], [7.974, 5.137, 3.869], [10.477, 7.522, 8.953], [10.579, 2.405, 9.034], [5.986, 1.703, 1.783], [3.126, 9.588, 9.24], [2.293, 5.212, 3.913], [0.916, 8.467, 0.738], [6.568, 6.886, 1.765], [9.57, 10.394, 1.437], [9.398, 8.486, 3.43], [7.461, 7.584, 8.18], [3.633, 1.814, 2.712], [1.333, 7.132, 6.447], [4.958, 8.889, 3.246], [8.728, 2.991, 5.287], [1.112, 10.037, 6.869], [5.052, 4.379, 2.175], [1.189, 8.128, 3.591], [3.057, 2.247, 5.607], [5.529, 4.85, 8.174], [6.661, 1.41, 9.372], [0.669, 4.763, 7.291]], "Ti": [[2.141, 0.859, 2.523], [2.93, 8.741, 3.578], [8.846, 10.281, 3.065], [6.361, 5.108, 0.911], [8.964, 4.918, 5.236], [4.06, 5.896, 8.953], [10.13, 1.848, 4.744], [0.46, 0.796, 8.137], [0.867, 6.054, 8.669], [7.93, 9.9, 7.977], [0.889, 4.163, 2.868], [2.185, 0.594, 5.92], [6.068, 7.535, 3.412], [10.637, 7.755, 2.196], [8.776, 2.134, 9.082], [7.957, 7.432, 6.4], [10.272, 8.807, 10.253], [3.515, 5.506, 2.643], [4.847, 1.941, 5.755], [6.012, 3.122, 8.897], [1.487, 5.443, 5.779], [4.516, 2.687, 1.256]], "Y": [[5.213, 5.56, 5.988], [7.182, 3.035, 3.459], [9.436, 5.288, 0.69], [3.335, 8.506, 0.275], [10.682, 8.723, 5.377], [7.314, 0.33, 0.54], [6.902, 7.909, 10.47], [1.614, 3.09, 10.394], [4.504, 0.371, 8.935], [2.796, 8.508, 7.421]]}}, "structure_relaxed_by_dft": {"cubic_cell_side_angstrom": 10.724, "positions_angstrom": {"Mg": [[10.095, 1.646, 1.48], [5.289, 9.58, 5.728], [7.379, 5.538, 8.376], [5.234, 0.115, 2.827], [2.865, 3.223, 7.451]], "O": [[2.978, 9.945, 2.007], [10.642, 3.557, 1.431], [0.812, 2.212, 3.469], [4.922, 6.216, 3.88], [4.468, 7.037, 7.523], [9.892, 0.02, 4.639], [1.277, 1.29, 1.024], [3.091, 4.893, 6.399], [3.158, 7.14, 2.152], [7.689, 4.149, 1.56], [2.143, 1.521, 8.268], [0.08, 5.931, 2.326], [4.833, 6.633, 10.404], [9.23, 7.59, 0.79], [0.187, 10.326, 9.44], [2.511, 4.131, 1.622], [4.829, 2.312, 7.632], [7.517, 5.749, 10.276], [2.092, 10.538, 4.257], [3.771, 1.891, 10.568], [8.749, 9.123, 6.515], [7.484, 5.526, 6.438], [8.817, 1.592, 3.045], [8.99, 0.708, 7.865], [6.532, 7.908, 5.217], [5.513, 9.67, 10.704], [0.324, 5.073, 9.983], [9.5, 6.754, 5.682], [8.76, 1.909, 0.079], [3.755, 10.645, 6.68], [5.548, 3.742, 10.557], [2.386, 6.936, 9.125], [0.499, 1.663, 6.205], [5.592, 0.609, 4.728], [7.784, 3.608, 8.518], [5.631, 3.421, 5.115], [8.295, 9.536, 9.81], [2.968, 4.327, 9.107], [0.049, 4.491, 4.618], [6.227, 10.07, 7.495], [3.557, 8.485, 5.212], [7.123, 10.042, 2.564], [7.954, 5.133, 3.873], [10.398, 7.589, 8.924], [10.574, 2.428, 8.997], [6.001, 1.715, 1.787], [3.099, 9.55, 9.229], [2.305, 5.155, 3.941], [0.903, 8.431, 0.743], [6.569, 6.868, 1.763], [9.588, 10.353, 1.426], [9.368, 8.465, 3.43], [7.447, 7.577, 8.159], [3.671, 1.735, 2.704], [1.334, 7.125, 6.407], [4.919, 8.888, 3.148], [8.698, 2.981, 5.281], [1.101, 10.02, 6.856], [5.069, 4.351, 2.19], [1.175, 8.104, 3.598], [3.068, 2.243, 5.604], [5.523, 4.838, 8.149], [6.658, 1.417, 9.342], [0.56, 4.814, 7.285]], "Ti": [[2.135, 0.84, 2.508], [2.907, 8.718, 3.564], [8.846, 10.258, 3.054], [6.362, 5.102, 0.918], [8.937, 4.9, 5.246], [4.039, 5.872, 8.932], [10.113, 1.85, 4.719], [0.465, 0.815, 8.11], [0.782, 6.126, 8.633], [7.92, 9.875, 7.963], [0.89, 4.154, 2.872], [2.19, 0.593, 5.91], [6.039, 7.549, 3.388], [10.6, 7.727, 2.196], [8.768, 2.139, 9.047], [7.923, 7.43, 6.376], [10.236, 8.853, 10.276], [3.517, 5.466, 2.655], [4.858, 1.934, 5.74], [5.996, 3.116, 8.891], [1.458, 5.414, 5.794], [4.511, 2.676, 1.257]], "Y": [[5.181, 5.557, 5.977], [7.164, 3.036, 3.444], [9.427, 5.276, 0.688], [3.32, 8.464, 0.279], [10.652, 8.707, 5.378], [7.291, 0.341, 0.53], [6.891, 7.898, 10.454], [1.607, 3.113, 10.378], [4.49, 0.353, 8.942], [2.795, 8.492, 7.394]]}}, "run_times": ["melt and quench on the learned potential PET-MAD-S 1.6 (with VASP's single points, to correct its pressure), 6 runs (98 to 101 atoms): 4,750 to 10,537 s each on 4 vCPUs (AMD EPYC).", "r²SCAN+rVV10 relaxation in VASP, 6 runs (98 to 101 atoms): 298 to 698 s each on 16 vCPUs (AMD EPYC, Intel Xeon).", "r²SCAN response to a field in VASP, 4 runs (98 to 101 atoms): 1,257 to 1,843 s each on 16 vCPUs (AMD EPYC).", "r²SCAN+rVV10 force constants in VASP, 4 runs (98 to 101 atoms): 631 to 733 s each on 16 vCPUs (AMD EPYC, Intel Xeon).", "r²SCAN+rVV10 elastic constants in VASP, 6 runs (98 to 101 atoms): 900 to 1,466 s each on 16 vCPUs (AMD EPYC, Intel Xeon).", "HSE06 levels in VASP, 4 runs (98 to 101 atoms): 220 to 395 s each on 16 vCPUs (AMD EPYC, Intel Xeon).", "r²SCAN optical spectrum in VASP, 4 runs (98 to 101 atoms): 773 to 1,111 s each on 16 vCPUs (AMD EPYC)."]}